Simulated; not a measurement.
{"defect": "interstitial F", "place": "8.2 Å from the electrode's outer plane at interface 1, in the amorphous Al₂O₃", "stack": "amorphous Al₂O₃ between Ru(0001) electrodes", "series": ["Interstitial F, in a stack of amorphous Al₂O₃ between Ru(0001) electrodes, by its depth", "Interstitials in the middle of the oxide, in a stack of amorphous Al₂O₃ between Ru(0001) electrodes, by the element", "Interstitial F in the middle of the oxide, for amorphous Al₂O₃ between electrodes, by the electrode"], "model": "The clean cell has 215 atoms and an area of 95 Å², with sides of 9.8 and 9.8 Å. It repeats the electrode and the oxide with no vacuum, so it's a shorted capacitor with two interfaces, whose outer planes of metal are 18.9 Å apart. The electrode is 5 atomic planes of hcp Ru(0001). It has r²SCAN's lattice. The oxide has its exact formula, with no further oxygen for the electrode. So thin a glass lies partly in layers along the electrodes. The learned potential PET-MAD melted the oxide and cooled it over 19 ps to its bulk's density, with springs that kept the electrode whole and the layers from mixing. r²SCAN took the lowest of 3 such stacks, tried 14 local disturbances on it (none of the last round lowered it by over 0.06 eV), and relaxed its atoms and period. It is one model, and a real interface has many structures. A barrier comes from a straight line through the oxide's inner potentials, extended towards the metal, though in a glass they can bend. ", "method": "Plane-wave PAW DFT, with waves that fade out about a cutoff of 510 eV and end at 561, a shifted 2×2×1 k-mesh and 0.2 eV of Gaussian smearing, extrapolated to none. The meta-GGA r²SCAN and the screened hybrid HSE06 each relaxed all the atoms, and the meta-GGA LAK is a single point on r²SCAN's structures. Each functional's last run had a search for lower electronic states, and a free spin unless a note says otherwise. A hybrid gives the oxide the widest gap of these, and is the least suited to the metal. The learned potential PET-MAD relaxed 40 starts at this site. r²SCAN relaxed 3 of the resulting forms, and then the lowest with its ions moved as for a higher and a lower charge. HSE06 began from r²SCAN's lowest, from any near rival of another charge, and with those moves if a level lay near the Fermi level. Before r²SCAN's lowest form was chosen, another learned potential relaxed 64 distortions of the best so far, and r²SCAN relaxed 1 of the new forms that it gave. The lattice is the clean stack's. Every formation energy includes r²SCAN's step to a 4×4×1 mesh, which is +0.00 eV. The oxide's band edges are its bulk's in the same functional, lined up by the potential at its inner atoms. A glass's lie in the tails of its bands. The cell is neutral, so any charge on the defect comes from the electrodes, whose Fermi level sets it. Every value is for this cell's 10.5 × 10¹³ defects per cm², with no correction to a lone defect. Inside the oxide that density favours smaller charges, lowers a positive defect's levels and raises a negative one's. No value has vibrations or temperature.", "known_errors": "Against 10 measured barriers for electrons, in stacks with stoichiometric interfaces, HSE06 was 1.34 eV off on average (42% of their size), mostly too low. That failed our check, as it did no better between like cases than predicting no change. Against 8 measured barriers for electrons, in stacks with oxidised interfaces, HSE06 was 0.80 eV off on average (25% of their size), mostly too low. That failed our check, as it did no better between like cases than predicting no change. A defect's shift of the barrier had the measured sign in 9 of 9 cases in HSE06, as a median over sites, though 7 of those medians were under 0.1 eV. No formation energy or size of a shift was checked. Where this model's barriers differ from a real gate's, a defect inside the oxide can take another charge there, and its energy differs by about its charge times that. In r²SCAN, doubling the cell's area (at one k-point) lowered the formation energies of charged defects inside the oxide by 0.07 to 0.21 eV in HfO₂ (four cases, averaging 3.5% of their mean size) and by 0.4 to 0.5 eV in SiO₂ (three, 23%). It moved two in amorphous Al₂O₃ by −0.1 and +0.7 eV, the second of which had rebuilt the small cell's glass, and two at an interface by up to 0.06 eV. A harder search, from other random starts, agreed within 0.02 eV in 22 of 23 sampled cases, and lowered one O vacancy in a glass by 1.4 eV (23%). Both used only PET-MAD. Further starts from another learned potential lowered 5 of 50 cases by over 0.1 eV, by a median of 0.4 eV (19%) and up to 4.8, and the method says whether this case had those. No search annealed, so a lower form can still be missed, above all in a glass.", "notes": ["In HSE06 and r²SCAN the bonding also changed over 5 Å from the defect (8 bonds), which is particular to this model, and the bands' shifts include that dipole. Atoms there moved by up to 1.0 Å, so in another cell the energy could differ by half an eV or more.", "By a continuum model that is good to about a factor of two, with a charge of −1 its periodic copies raise the formation energy by roughly 0.2 eV, against a lone defect's between the same electrodes.", "With a free spin HSE06 makes a false magnet of this electrode (0.30 μB on its average atom), so its values here have no spin.", "In LAK the spins of far atoms differ from the clean stack's, which adds noise to that energy.", "Only places within 3 to 4 Å of one void were tried, and in a glass a search from 1 Å away has ended half an eV apart."], "conventions": "A formation energy exchanges atoms with F₂ molecules. Edges and peaks count from the Fermi level, and the near atoms' places from the defect, with z rising through the oxide from interface 1 to 2. The barrier runs from the Fermi level to the oxide's conduction edge, and HSE06's is for its own relaxed stack. The bands' shift fades towards a far electrode because the two are shorted. A peak is one in the density of Kohn–Sham states on the oxide's atoms near the defect, between −5 and +2.8 eV, and isn't a charge transition level. An orbital of both spins that lay wholly on those atoms would count as two states. The defect's charge state counts from the clean site, and is inferred from the count of electrons, the spin and the electrode's gain of Bader electrons, where those agree. Other charge states are given if they were found within 0.7 eV in r²SCAN, or 0.35 in HSE06. The electrode's gain is a tenth to four fifths of the charge, since the oxide's polarisation offsets part of it, and its outer layer can take part.", "formation_energy_eV": {"HSE06": -4.54, "LAK": -4.3, "r²SCAN": -4.62}, "inferred_charge_state": {"HSE06": "−1", "LAK": "−1", "r²SCAN": "−1"}, "agreement_of_the_functionals": {"formation_energy": "the same sign in all, with a spread of 0.32 eV, or 7% of its mean size"}, "relaxed_structure": {"HSE06": {"bonds_angstrom": {"F216": {"Al174": 1.79, "Al81": 1.85}}, "new_bonds_between_host_atoms_angstrom": {"O80–Al171": 1.92, "Al81–O202": 1.82, "O85–Al94": 1.97, "Al87–O170": 1.93, "O89–Al156": 1.94, "O110–Al126": 2.0, "Al112–O210": 1.9, "O120–Al194": 1.81, "O124–Al203": 2.04, "O125–Al155": 1.97, "Al131–O191": 1.95, "Al140–O202": 1.89, "Al141–O175": 2.25, "Al154–O214": 1.77, "Al155–O175": 2.01, "Al156–O157": 2.21, "O162–Al174": 2.04, "O173–Al207": 1.91, "Al186–O199": 1.87}, "broken_bonds_angstrom": {"O80–Al174": 3.53, "Al81–O172": 2.48, "O84–Al154": 3.09, "O85–Al186": 2.32, "Al104–O199": 3.17, "O110–Al194": 3.48, "Al115–O173": 2.8, "Al147–O175": 3.16, "Al154–O210": 3.07, "Al155–O191": 2.39, "Al156–O202": 3.16, "Al168–O191": 3.23, "O173–Al209": 2.83, "Al194–O214": 3.05}, "largest_move_of_a_host_atom_angstrom": {"within 5 Å": 1.33, "beyond": 1.03}, "near_atoms_angstrom": {"F216": [0.0, 0.0, 0.0], "Al174": [-1.43, 1.02, 0.38], "Al81": [1.19, -1.19, 0.78], "O118": [2.5, -0.13, -0.17], "O162": [-2.42, -0.77, 0.48], "O120": [-0.37, 2.57, 0.1], "O108": [-0.21, 0.66, 2.51], "O172": [0.06, -2.42, -1.04], "Al104": [-1.72, -1.91, -0.74], "O113": [-1.47, -0.77, -2.11], "O199": [-0.02, -1.96, 1.93], "O202": [2.07, -0.46, 2.2], "O198": [-2.48, 1.45, -1.07], "Al115": [-1.79, 0.88], "Al82": [0.45, 2.91, -1.45], "Al180": [-0.05, -1.8, -2.81], "Al156": [-0.93, -0.93, 3.08]}}, "r²SCAN": {"bonds_angstrom": {"F216": {"Al174": 1.79, "Al81": 1.86}}, "new_bonds_between_host_atoms_angstrom": {"O80–Al171": 1.92, "Al81–O202": 1.87, "Al83–O108": 1.93, "O85–Al94": 1.95, "Al87–O170": 1.94, "O89–Al156": 1.92, "Al104–O172": 1.9, "O110–Al126": 2.01, "Al112–O210": 1.91, "O120–Al194": 1.8, "O125–Al155": 1.97, "Al131–O191": 1.95, "Al140–O202": 1.91, "Al154–O214": 1.77, "Al155–O175": 1.98, "O162–Al174": 2.09, "O173–Al207": 1.91}, "broken_bonds_angstrom": {"O80–Al174": 3.51, "O84–Al154": 3.05, "Al104–O199": 3.03, "O110–Al194": 3.43, "Al115–O173": 2.74, "Al147–O175": 3.09, "Al154–O210": 3.04, "Al155–O191": 2.41, "Al156–O202": 3.16, "O161–Al163": 2.67, "Al168–O191": 3.12, "O173–Al209": 2.84, "Al194–O214": 3.05}, "largest_move_of_a_host_atom_angstrom": {"within 5 Å": 1.31, "beyond": 1.0}}}, "other_minima_without_the_electronic_search": {"r²SCAN": [{"eV_higher": 0.9, "bonded_to": "two Al"}]}, "electrons": {"HSE06": {"those_edges_as_the_layer_of_defects_shifts_them_eV": {"valence": -2.9, "conduction": 2.54}, "peaks_that_it_adds_in_that_gap": "none found", "bader_electrons_gained_by_the_electrode": -0.29, "bader_charges": {"F216": -0.93}, "their_changes_from_the_clean_stack": {"Al174": 0.02, "Al81": 0.04}, "shift_of_the_oxide's_bands_eV_by_distance_from_that_interface": {"4 Å": 0.09, "7 Å": 0.11, "11 Å": 0.54, "13 Å": 0.52, "15 Å": 0.36}}, "LAK": {"those_edges_as_the_layer_of_defects_shifts_them_eV": {"valence": -2.2, "conduction": 2.28}, "peaks_that_it_adds_in_that_gap": "none found", "bader_electrons_gained_by_the_electrode": -0.31, "bader_charges": {"F216": -0.93, "Al174": 2.62, "Al81": 2.61}, "their_changes_from_the_clean_stack": {"Al174": 0.02, "Al81": 0.03}, "spin_on_the_near_atoms_muB": 0.0, "shift_of_the_oxide's_bands_eV_by_distance_from_that_interface": {"4 Å": 0.12, "7 Å": 0.13, "11 Å": 0.59, "13 Å": 0.53, "15 Å": 0.34}}, "r²SCAN": {"those_edges_as_the_layer_of_defects_shifts_them_eV": {"valence": -2.12, "conduction": 2.26}, "peaks_that_it_adds_in_that_gap": "none found", "bader_electrons_gained_by_the_electrode": -0.31, "bader_charges": {"F216": -0.93, "Al174": 2.61, "Al81": 2.61}, "their_changes_from_the_clean_stack": {"Al174": 0.02, "Al81": 0.03}, "spin_on_the_near_atoms_muB": 0.0, "shift_of_the_oxide's_bands_eV_by_distance_from_that_interface": {"4 Å": 0.11, "7 Å": 0.13, "11 Å": 0.56, "13 Å": 0.52, "15 Å": 0.31}}}, "run_times": ["search of the defect's forms with the learned potential PET-MAD (216 atoms): 663 s on 16 vCPUs (AMD EPYC).", "relaxation with r²SCAN, 8 runs (215 to 216 atoms): 51 to 1,580 s each on 16 vCPUs (AMD EPYC, AMD EPYC 9755, Intel Xeon, Intel Xeon 6975P-C).", "single point with r²SCAN, 4 runs (215 to 216 atoms): 232 to 904 s each on 16 vCPUs (AMD EPYC, Intel Xeon).", "relaxations with a learned potential, and not DFT (216 atoms): 16 s on one shared H100.", "single point with HSE06, 2 runs (215 atoms): 47 to 897 s each on one H200.", "single point with HSE06, 2 runs (215 to 216 atoms): 46 to 47 s each on one H100.", "relaxation with HSE06 (215 atoms): 26 s on one H100.", "relaxation with HSE06, 2 runs (215 to 216 atoms): 577 to 1,435 s each on 32 vCPUs (AMD EPYC 9755, Intel Xeon).", "single point with LAK, 2 runs (215 to 216 atoms): 1,353 to 3,044 s each on 16 vCPUs (AMD EPYC, Intel Xeon)."]}